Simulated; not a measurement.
{"formula": "LaF3", "space_group": "P-3c1", "property": "orbital make-up of the electronic states", "method": {"name": "r²SCAN, with Löwdin's projections of the states", "program": "our DFT code", "known_error": "In our tests on 61 crystals, our DFT code and VASP agreed within 0.05 eV on a centre and 1 point on a share nine times in ten, but another choice of orbitals often changes a share by 10 to 60% of itself, and typically moves a centre by 0.1 eV, or by 0.3 for an early metal's d and 0.7 for a metal's p."}, "notes": ["Our DFT code projects the states on free atoms' orbitals, made orthogonal by Löwdin's method, and our own script averages over energy, so counts and shares are approximate.", "A shell's centre is the mean energy of the middle 80% of its filled states, over all its element's atoms, and its marks are the means around their 10% and 90% points. Its count includes its share of the bonds, so a formally empty shell has one too.", "What a shell has below the lowest energy that is counted, as in the 2s bands of N, O and F, is left out, so its count can be short.", "Energies are from the valence-band top, and states are counted down to −12 eV. A shell may have gaps between its marks, so its centre is a mean and needn't be a level. Weight in a distant band can pull a mark far out, and the centre too.", "The shares of the highest filled and the lowest empty state are means over any states that are degenerate with them. Those within 0.3 eV can differ, since a flatter band nearby can outweigh that state.", "The rest of the states lies in shells that aren't named, such as most elements' outer s, or in no orbital, as between the atoms. Most metals' empty p shells aren't projected on, so their neighbours' counts and shares take in part of that weight.", "The d shell of La is wide enough to take in part of the neighbours' states, so its weight in the filled states can be too high.", "The f shell of La is empty in the free atom, so its count is mixed in from other states, and its weight in the filled states depends much on the projection.", "r²SCAN puts the empty f levels of La too low, so their share of the lowest empty states can be too high.", "The remaining notes are on the crystal's structure and ground state.", "The gap of a halide in r²SCAN is typically 25 to 35% too narrow, by our tests."], "structure": {"cell": {"a": 7.184, "c": 7.35}, "sites": [["La", "6f", 0.3419, 0, 0.25], ["F", "2a", 0, 0, 0.25], ["F", "4d", "1/3", "2/3", 0.1828], ["F", "12g", 0.0562, 0.3678, 0.9187]], "relaxed_in": "r²SCAN", "starting_structure": "a measured one from the Crystallography Open Database"}, "values": {"filled_shells": {"La 5d": {"electrons_per_atom": 0.9, "centre_eV": -2.15, "lower_mark_eV": -2.9, "upper_mark_eV": -1.0}, "La 4f": {"electrons_per_atom": 0.2, "centre_eV": -1.38, "lower_mark_eV": -2.4, "upper_mark_eV": -0.5}, "F 2p": {"electrons_per_atom": 5.5, "centre_eV": -1.31, "lower_mark_eV": -2.6, "upper_mark_eV": -0.3}}, "shares_within_0.3_eV_of_the_valence_band_top_percent": {"F 2p": 97, "La 4f": 1, "La 5d": 1, "the rest": 2}, "shares_within_0.3_eV_of_the_conduction_band_bottom_percent": {"La 4f": 98, "La 5d": 1, "F 2p": 1}, "shares_of_the_highest_filled_state_percent": {"F 2p": 95, "La 4f": 1, "the rest": 4}, "shares_of_the_lowest_empty_state_percent": {"La 4f": 99, "La 5d": 1}}, "ground_state": {"method": "r²SCAN", "program": "our DFT code", "energy_above_hull_meV_per_atom": 0, "magnetic_order": "none"}, "run_times": {"this_property": ["Our DFT code, r²SCAN single point with density of states (24 atoms, 4×4×4 k-mesh, 648-point k-mesh for the density of states): 21 s on 16 vCPUs (AMD EPYC)."]}}